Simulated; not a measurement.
{"series": "The ions of V(O)Meₙ, in the gas", "what_changes": "the number of Me ligands, n", "about": "These values are gathered from the members' own records, and the series may have further members that aren't given here. A pair of members is compared in the methods that have both. The methods disagree on it if two put it in opposite orders, each by more than any stated margin, and it's otherwise too close to tell if one is within that margin. Signs are counted likewise. A percentage is null where the mean size is within the margin. Agreement between methods doesn't show that they're right.", "quantities": [{"quantity": "the vertical ionisation energy, in eV", "methods_and_checks": ["Single points in PySCF, in a triple-zeta basis with diffuse functions (quadruple zeta for CCSD(T)), on ωB97X-D3(BJ) structures, with a shared spin–orbit shift and, unless the value is vertical, zero-point energy. A member may never have been made. The check that follows covers only the members that are marked as within it. On 24 measured vertical ionisation energies of transition metals' compounds (d⁰ and d¹⁰ halides and oxides, metallocenes and two carbonyls), ωB97M-V is off by a mean of 0.22 eV (2.3%), which passes the limit of 5% that was set beforehand, as do its trends."], "members": [{"member": "VO", "note": "In the reference determinant of B2GP-PLYP-D3(BJ), VO⁺ at the neutral's structure is a mixture of spins (⟨S²⟩ is 2.20, against 2.00 for a pure triplet), which makes B2GP-PLYP-D3(BJ) less sure.", "ωB97M-V": 7.25, "PBE0-D3(BJ)": 7.5, "r²SCAN-D4": 7.61, "B2GP-PLYP-D3(BJ)": 7.26, "CCSD(T)": 7.27}, {"member": "V(O)Me", "note": "In the reference determinant of CCSD(T), V(O)Me⁺ at the neutral's structure is a mixture of spins (⟨S²⟩ is 0.90, against 0.75 for a pure doublet), which makes CCSD(T) and B2GP-PLYP-D3(BJ) less sure.", "ωB97M-V": 8.16, "PBE0-D3(BJ)": 8.16, "r²SCAN-D4": 7.99, "B2GP-PLYP-D3(BJ)": 8.32, "CCSD(T)": 7.96}, {"member": "V(O)Me2", "ωB97M-V": 8.55, "PBE0-D3(BJ)": 8.48, "r²SCAN-D4": 8.21, "B2GP-PLYP-D3(BJ)": 7.96, "CCSD(T)": 8.21}, {"member": "V(O)Me3", "note": "In the reference determinant of B2GP-PLYP-D3(BJ), V(O)Me3⁺ at the neutral's structure is a mixture of spins (⟨S²⟩ is 0.98, against 0.75 for a pure doublet), which makes B2GP-PLYP-D3(BJ) less sure.", "ωB97M-V": 10.27, "PBE0-D3(BJ)": 10.01, "r²SCAN-D4": 9.83, "B2GP-PLYP-D3(BJ)": 10.32, "CCSD(T)": 10.15}], "agreement": {"margin": 0.05, "all methods": {"on_each_member's_sign": {"agree": 4, "disagree": 0}, "on_each_pair's_order": {"agree": 5, "disagree": 1}}, "PBE0-D3(BJ) against ωB97M-V": {"on_each_member's_sign": {"agree": 4, "disagree": 0}, "on_each_pair's_order": {"agree": 6, "disagree": 0}, "mean_difference": -0.02, "mean_absolute_difference_as_percent_of_the_mean_size": 1.7, "mean_absolute_difference_in_changes_between_members_as_percent_of_their_mean_size": 16.9}, "r²SCAN-D4 against ωB97M-V": {"on_each_member's_sign": {"agree": 4, "disagree": 0}, "on_each_pair's_order": {"agree": 6, "disagree": 0}, "mean_difference": -0.147, "mean_absolute_difference_as_percent_of_the_mean_size": 3.8, "mean_absolute_difference_in_changes_between_members_as_percent_of_their_mean_size": 27.2}, "B2GP-PLYP-D3(BJ) against ωB97M-V": {"on_each_member's_sign": {"agree": 4, "disagree": 0}, "on_each_pair's_order": {"agree": 5, "disagree": 1}, "mean_difference": -0.0925, "mean_absolute_difference_as_percent_of_the_mean_size": 2.4, "mean_absolute_difference_in_changes_between_members_as_percent_of_their_mean_size": 24.2}, "CCSD(T) against ωB97M-V": {"on_each_member's_sign": {"agree": 4, "disagree": 0}, "on_each_pair's_order": {"agree": 6, "disagree": 0}, "mean_difference": -0.16, "mean_absolute_difference_as_percent_of_the_mean_size": 2.0, "mean_absolute_difference_in_changes_between_members_as_percent_of_their_mean_size": 12.3}}}, {"quantity": "the adiabatic ionisation energy, in eV", "methods_and_checks": ["Single points in PySCF, in a triple-zeta basis with diffuse functions (quadruple zeta for CCSD(T)), on ωB97X-D3(BJ) structures, with a shared spin–orbit shift and, unless the value is vertical, zero-point energy. A member may never have been made. Each ion has the lowest form that any start reached. Other isomers weren't searched for, and may lie lower. The check that follows covers only the members that are marked as within it. On 23 measured adiabatic ionisation energies of transition metals' compounds (small oxides, carbonyls, Cp compounds and three monofluorides), ωB97M-V is off by a mean of 0.22 eV (2.9%), which passes the limit of 5% that was set beforehand, as do its trends."], "members": [{"member": "VO", "note": "It's within the check.", "ωB97M-V": 7.2, "PBE0-D3(BJ)": 7.46, "r²SCAN-D4": 7.6, "B2GP-PLYP-D3(BJ)": 7.22, "CCSD(T)": 7.28}, {"member": "V(O)Me", "ωB97M-V": 7.8, "PBE0-D3(BJ)": 7.79, "r²SCAN-D4": 7.65, "B2GP-PLYP-D3(BJ)": 7.49, "CCSD(T)": 7.63}, {"member": "V(O)Me2", "ωB97M-V": 8.16, "PBE0-D3(BJ)": 8.15, "r²SCAN-D4": 7.98, "B2GP-PLYP-D3(BJ)": 7.71, "CCSD(T)": 7.84}, {"member": "V(O)Me3", "note": "V(O)Me3⁺ has 2 new V–H contacts at a bonding distance (1.96, 2.10 Å) and 1 new C–C contact at a bonding distance (1.54 Å). So this value isn't comparable with an intact ion's.", "ωB97M-V": 7.36, "PBE0-D3(BJ)": 7.35, "r²SCAN-D4": 7.73, "B2GP-PLYP-D3(BJ)": 7.69, "CCSD(T)": 7.63}], "agreement": {"margin": 0.05, "all methods": {"on_each_member's_sign": {"agree": 4, "disagree": 0}, "on_each_pair's_order": {"agree": 2, "disagree": 2, "too_close_to_tell": 2}}, "PBE0-D3(BJ) against ωB97M-V": {"on_each_member's_sign": {"agree": 4, "disagree": 0}, "on_each_pair's_order": {"agree": 5, "disagree": 1}, "mean_difference": 0.0575, "mean_absolute_difference_as_percent_of_the_mean_size": 1.0, "mean_absolute_difference_in_changes_between_members_as_percent_of_their_mean_size": 24.4}, "r²SCAN-D4 against ωB97M-V": {"on_each_member's_sign": {"agree": 4, "disagree": 0}, "on_each_pair's_order": {"agree": 4, "disagree": 1, "too_close_to_tell": 1}, "mean_difference": 0.11, "mean_absolute_difference_as_percent_of_the_mean_size": 3.6, "mean_absolute_difference_in_changes_between_members_as_percent_of_their_mean_size": 68.1}, "B2GP-PLYP-D3(BJ) against ωB97M-V": {"on_each_member's_sign": {"agree": 4, "disagree": 0}, "on_each_pair's_order": {"agree": 4, "disagree": 1, "too_close_to_tell": 1}, "mean_difference": -0.103, "mean_absolute_difference_as_percent_of_the_mean_size": 3.6, "mean_absolute_difference_in_changes_between_members_as_percent_of_their_mean_size": 80.4}, "CCSD(T) against ωB97M-V": {"on_each_member's_sign": {"agree": 4, "disagree": 0}, "on_each_pair's_order": {"agree": 5, "disagree": 0, "too_close_to_tell": 1}, "mean_difference": -0.035, "mean_absolute_difference_as_percent_of_the_mean_size": 2.8, "mean_absolute_difference_in_changes_between_members_as_percent_of_their_mean_size": 60.8}}}, {"quantity": "the adiabatic electron affinity, in eV", "methods_and_checks": ["Single points in PySCF, in a triple-zeta basis with diffuse functions (quadruple zeta for CCSD(T)), on ωB97X-D3(BJ) structures, with a shared spin–orbit shift and, unless the value is vertical, zero-point energy. A member may never have been made. Each ion has the lowest form that any start reached. Other isomers weren't searched for, and may lie lower. The check that follows covers only the members that are marked as within it. On 36 measured adiabatic electron affinities of transition metals' compounds (mostly oxides and carbonyls, with only two halides), ωB97M-V is off by a mean of 0.20 eV (9.8%), which passes the limit of 12% that was set beforehand, as do its trends."], "members": [{"member": "VO", "note": "It's within the check. In the reference determinant of CCSD(T), VO⁻ is a mixture of spins (⟨S²⟩ is 2.18, against 2.00 for a pure triplet), which makes CCSD(T) and B2GP-PLYP-D3(BJ) less sure.", "ωB97M-V": 1.14, "PBE0-D3(BJ)": 0.93, "r²SCAN-D4": 0.85, "B2GP-PLYP-D3(BJ)": 0.96, "CCSD(T)": 1.2}, {"member": "V(O)Me", "ωB97M-V": 1.17, "PBE0-D3(BJ)": 1.25, "r²SCAN-D4": 1.23, "B2GP-PLYP-D3(BJ)": 1.13, "CCSD(T)": 1.22}, {"member": "V(O)Me2", "ωB97M-V": 1.67, "PBE0-D3(BJ)": 1.57, "r²SCAN-D4": 1.32, "B2GP-PLYP-D3(BJ)": 1.33, "CCSD(T)": 1.49}, {"member": "V(O)Me3", "ωB97M-V": 1.65, "PBE0-D3(BJ)": 1.49, "r²SCAN-D4": 1.18, "B2GP-PLYP-D3(BJ)": 1.11, "CCSD(T)": 1.4}], "agreement": {"margin": 0.05, "all methods": {"on_each_member's_sign": {"agree": 4, "disagree": 0}, "on_each_pair's_order": {"agree": 3, "disagree": 0, "too_close_to_tell": 3}}, "PBE0-D3(BJ) against ωB97M-V": {"on_each_member's_sign": {"agree": 4, "disagree": 0}, "on_each_pair's_order": {"agree": 4, "disagree": 0, "too_close_to_tell": 2}, "mean_difference": -0.0975, "mean_absolute_difference_as_percent_of_the_mean_size": 9.8, "mean_absolute_difference_in_changes_between_members_as_percent_of_their_mean_size": 44.9}, "r²SCAN-D4 against ωB97M-V": {"on_each_member's_sign": {"agree": 4, "disagree": 0}, "on_each_pair's_order": {"agree": 3, "disagree": 0, "too_close_to_tell": 3}, "mean_difference": -0.262, "mean_absolute_difference_as_percent_of_the_mean_size": 20.8, "mean_absolute_difference_in_changes_between_members_as_percent_of_their_mean_size": 79.7}, "B2GP-PLYP-D3(BJ) against ωB97M-V": {"on_each_member's_sign": {"agree": 4, "disagree": 0}, "on_each_pair's_order": {"agree": 3, "disagree": 0, "too_close_to_tell": 3}, "mean_difference": -0.275, "mean_absolute_difference_as_percent_of_the_mean_size": 19.5, "mean_absolute_difference_in_changes_between_members_as_percent_of_their_mean_size": 80.2}, "CCSD(T) against ωB97M-V": {"on_each_member's_sign": {"agree": 4, "disagree": 0}, "on_each_pair's_order": {"agree": 4, "disagree": 0, "too_close_to_tell": 2}, "mean_difference": -0.08, "mean_absolute_difference_as_percent_of_the_mean_size": 9.6, "mean_absolute_difference_in_changes_between_members_as_percent_of_their_mean_size": 56.0}}}, {"quantity": "the peak of the total cross section for ionisation by electrons, in Å²", "methods_and_checks": ["The binary-encounter-Bethe (BEB) model, on PySCF's Hartree–Fock orbitals with its threshold moved to DFT's ionisation energy, or on G₀W₀'s levels from ωB97X-D3(BJ). Both have core potentials beyond Ne. On 1 measured peak cross section of a transition metal's compound, BEB on Hartree–Fock's levels is off by 0.30 Å² (2.0%), but that is too few to judge."], "members": [{"member": "VO", "BEB on Hartree–Fock's levels": 5.26, "BEB on G₀W₀'s levels": 6.26}, {"member": "V(O)Me", "BEB on Hartree–Fock's levels": 8.35, "BEB on G₀W₀'s levels": 9.52}, {"member": "V(O)Me2", "BEB on Hartree–Fock's levels": 10.9, "BEB on G₀W₀'s levels": 12.2}, {"member": "V(O)Me3", "BEB on Hartree–Fock's levels": 13.6, "BEB on G₀W₀'s levels": 15.3}], "agreement": {"BEB on G₀W₀'s levels against BEB on Hartree–Fock's levels": {"on_each_member's_sign": {"agree": 4, "disagree": 0}, "on_each_pair's_order": {"agree": 6, "disagree": 0}, "mean_difference": 1.29, "mean_absolute_difference_as_percent_of_the_mean_size": 13.6, "mean_absolute_difference_in_changes_between_members_as_percent_of_their_mean_size": 8.1}}}, {"quantity": "the mean static electronic polarisability, in Å³", "methods_and_checks": ["ωB97M-V without its VV10 term, in PySCF, with all electrons in x2c-TZVPPall and diffuse functions. The polarisability is the electronic part alone, from the dipole in small static fields. The check that follows covers only the members that are marked as within it. On 16 measured polarisabilities (of hydrides, halides, three metallocenes and OsO4), ωB97M-V is off by a mean of 0.31 Å³ (3.6%), which passes the limit of 6% that was set beforehand, as do its trends."], "members": [{"member": "VO", "ωB97M-V": 13.0}, {"member": "V(O)Me", "ωB97M-V": 8.34}, {"member": "V(O)Me2", "ωB97M-V": 10.1}, {"member": "V(O)Me3", "ωB97M-V": 12.4}]}]}